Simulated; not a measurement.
{"formula": "Sn6PTe3S2", "space_group": "C2/m", "property": "electric field gradients and quadrupole couplings", "method": {"name": "r²SCAN+rVV10", "program": "dft", "known_error": "In our tests on 74 crystals, 83 quadrupole couplings of various elements lay typically 10% from the measured ones, and within 25% four times in five, though small ones can be far off."}, "notes": ["The gradients are for atoms at rest. Vzz is the tensor's principal value of largest size. A coupling is the size of eQVzz/h, for the isotope's tabulated quadrupole moment Q (Stone, IAEA, INDC(NDS)-0833, 2021). A site's number counts its element's sites in the structure's order.", "Spin–orbit coupling is left out, which can move the gradients at and beside Sn and Te. In our tests it moved some heavy elements' by next to nothing, and Bi's in Bi₂Se₃ by over half."], "values": {"sites": {"Sn1": {"Vzz_1e21_V_per_m2": -6.31, "asymmetry": 0.06}, "Sn2": {"Vzz_1e21_V_per_m2": -6.22, "asymmetry": 0.1}, "P": {"Vzz_1e21_V_per_m2": -1.93, "asymmetry": 0.23}, "Te1": {"Vzz_1e21_V_per_m2": 9.8, "asymmetry": 0.11}, "Te2": {"Vzz_1e21_V_per_m2": 8.91, "asymmetry": 0.02}, "S": {"Vzz_1e21_V_per_m2": -2.6, "asymmetry": 0.21, "Vzz_axis": "at 57° to its shortest bond (to Sn)", "isotope": "33S", "quadrupole_coupling_size_MHz": 4.36, "highest_NQR_line_MHz": 2.2}}}, "structure": {"cell": {"a": 7.349, "b": 12.714, "c": 7.345, "beta": 109.33}, "sites": [["Sn", "4i", 0.2486, 0, 0.7744], ["Sn", "8j", 0.2355, 0.1619, 0.2189], ["P", "2a", 0, 0, 0], ["Te", "2d", 0, 0.5, 0.5], ["Te", "4h", 0, 0.1659, 0.5], ["S", "4g", 0, 0.3299, 0]], "relaxed_in": "r²SCAN+rVV10", "starting_structure": "a calculated one from the Alexandria database"}, "ground_state": {"method": "r²SCAN+rVV10", "program": "dft", "energy_above_hull_meV_per_atom": 71, "magnetic_order": "none"}, "notes_on_the_results": {"notes": ["By Löwdin's projections, S's p orbital along the axis of Vzz holds 1.57 electrons, and the two across it 1.50 each on average. These counts move charge from anions to cations, so they compare only between sites with like neighbours, and to about 0.03 electron. In our tests an imbalance of under 0.2 electron followed the gradient poorly.", "At Sn1, Sn2, P, Te1 and Te2, a coarser mesh of k-points may change the gradient by up to a quarter, or by 0.04 × 10²¹ V/m² where it is small."]}, "run_times": {"this_property": ["r²SCAN+rVV10 single point with electric field gradients, 2 runs (12 atoms): 16 s (576 k-points) and 16 s (288 k-points) on 16 vCPUs.", "r²SCAN+rVV10 single point (12 atoms, 288 k-points): 13 s on 16 vCPUs (AMD EPYC).", "Together these used 12 vCPU-minutes."]}}